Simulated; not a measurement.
{"formula": "Mn8Co", "space_group": "I4/mmm", "property": "plasma frequency and Fermi velocity", "method": {"name": "r²SCAN", "program": "The DFT code and BoltzTraP2 26.3.1", "known_error": "In our tests on 28 metals, its plasma frequencies missed the measured ones by 13% in the median and were mostly too high, most of all in the magnets Fe and FeSn, at 1.7 and 2.6 times the measured."}, "notes": ["BoltzTraP2 interpolated the bands from 567 irreducible k-points. The sums over the Fermi surface are at 300 K, without spin–orbit coupling. The plasma frequency is Drude's, unscreened. All electrons are taken to have one mean free path λ, which isn't calculated. Correlations that make electrons heavier are left out.", "These are the figures of the magnetic order that is given, and can change much with that order.", "The remaining notes are on the crystal's structure and ground state.", "r²SCAN puts the magnetic metals Cr, Fe and Co too low in energy beside many of their compounds, so one that has been made can seem unstable, most of all where that element is among its competing phases.", "r²SCAN can give a metal moments that are too large, or that the real one lacks, and can choose the wrong order.", "r²SCAN's large moments on Mn made several metals' volumes over 5% too large in our tests."], "caution": "The crystal's structure or ground state is in some doubt; see the notes after the results.", "structure": {"cell": {"a": 9.041, "c": 3.096}, "sites": [["Mn", "8h", 0.3395, 0.3395, 0], ["Mn", "8i", 0.3294, 0, 0], ["Co", "2a", 0, 0, 0]], "relaxed_in": "r²SCAN", "starting_structure": "a calculated one from the Alexandria database"}, "values": {"plasma_frequency_eV": 3.47, "rms_fermi_velocity_1e5_m_per_s": 2.95, "resistivity_times_mean_free_path_1e-16_ohm_m2": 13.4, "lowest_plasma_frequency_eV": 3.16, "highest_plasma_frequency_eV": 4.02, "resistivity_times_mean_free_path_along_best_axis_1e-16_ohm_m2": 12.5, "resistivity_times_mean_free_path_along_worst_axis_1e-16_ohm_m2": 13.9}, "ground_state": {"method": "r²SCAN", "program": "dft", "energy_above_hull_meV_per_atom": 34, "magnetic_order": "antiferromagnetic"}, "notes_on_the_results": {"notes": ["The plasma frequency is 3.16 eV in the ab plane and 4.02 along c, with a root mean square of 3.47. On their own k-mesh, these sums have 0.75 states per eV and atom at the Fermi level.", "The resistivity times λ is 13.9 × 10⁻¹⁶ Ω m² in the ab plane and 12.5 along c, with a harmonic mean of 13.4.", "The remaining notes are on the crystal's structure and ground state.", "The crystal's relaxation moved far from the starting structure."]}, "run_times": {"this_property": ["r²SCAN single point with band energies, 11 runs (18 atoms, 540 k-points, spin-polarised): from 30 s (bands at 45 k-points) to 74 s (bands at 283 k-points) on 16 vCPUs, summing to 9.7 min.", "BoltzTraP2, band interpolation and Boltzmann transport, 4 runs (18 atoms, 28 bands): from 7 s (45 irreducible k-points) to 11 s (567 irreducible k-points) on 4 vCPUs (AMD EPYC), summing to 36 s.", "Together these used 2.6 vCPU-hours."]}}